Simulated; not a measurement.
{"formula": "Mn3Co", "space_group": "Immm", "property": "magnetocrystalline anisotropy and orbital moments", "method": {"name": "r²SCAN with spin–orbit coupling, in the projected form, by second variation, summed by tetrahedra, without the spins' canting", "program": "dft", "known_error": "On 20 ferromagnetic metals in our tests, given their measured structures and orders, it had the measured easy direction for 16 and the anisotropy constant within a factor of two for 10, but another order can reverse its sign. r²SCAN has no unique form for spins that can tilt. On 60 random magnets with small cells, in the DFT code but with smearing, older PAW data and coarser k-meshes, the spin–orbit part in its multicollinear form, which we trust less, differed from the projected form's by a median of 21%, and had the other sign for 6."}, "notes": ["These values belong to the calculated collinear order, which may well not be the real one, and another order would have others.", "The anisotropy is for 0 K, and includes the dipolar energy. We haven't tested the orbital moments against measurements.", "The remaining notes are on the crystal's structure and ground state.", "r²SCAN puts the magnetic metals Cr, Fe and Co too low in energy beside many of their compounds, so one that has been made can seem unstable, most of all where that element is among its competing phases.", "r²SCAN can give a metal moments that are too large, or that the real one lacks, and can choose the wrong order.", "r²SCAN's large moments on Mn made several metals' volumes over 5% too large in our tests."], "structure": {"cell": {"a": 3.101, "b": 4.113, "c": 8.11}, "sites": [["Mn", "2a", 0, 0, 0], ["Mn", "4j", 0.5, 0, 0.2534], ["Co", "2c", 0.5, 0.5, 0]], "relaxed_in": "r²SCAN", "starting_structure": "a calculated one from the Alexandria database"}, "values": {"anisotropy_constant_MJ_per_m3": 0.75, "anisotropy_energy_meV_per_magnetic_atom": 0.06, "easy_axis": "a", "hard_axis": "c", "direction_is_clear_of_the_k_point_error": true, "orbital_moments_μB": {"spins along a": {"Mn1": 0.009, "Mn2": 0.009, "Co": 0.053}, "spins along b": {"Mn1": 0.006, "Mn2": 0.012, "Co": 0.053}}}, "ground_state": {"method": "r²SCAN", "program": "dft", "energy_above_hull_meV_per_atom": 46, "magnetic_order": "antiferromagnetic"}, "notes_on_the_results": {"notes": ["In the calculated order, spins are parallel out to 2.53 Å, and opposed in all of the Mn1–Mn2 pairs at 2.57 Å and in none of the Co–Mn1 pairs at 2.58 Å. An element's sites are numbered as they come in the structure. The real crystal's pattern can be another.", "Spin–orbit coupling is added to the collinear state by second variation. In r²SCAN the spin moments within atomic spheres are Mn1 ±3.46, Mn2 ±3.49, Co ±1.64 μB. The magnetic atoms are taken to be those of Mn1, Mn2 and Co.", "The easiest direction is a. Spins along b cost 0.060 meV per magnetic atom more, and along c, the hardest, 0.104. The barrier between the first two is K = 0.75 MJ/m³.", "In meV per magnetic atom, the energy along b less that along a is made of +0.050 from spin–orbit coupling in second variation with smearing, +0.001 from removing the smearing and +0.009 from the dipolar fields between the atoms (without a sample's shape). Half the change in each element's spin–orbit energy is Mn +0.022, Co +0.028. That splits what two elements cause together equally between them, and would add up to the first part if second order were exact.", "Orbital moments are means over a site's atoms, projected on orthogonalised (Löwdin) atomic orbitals, in second variation, and positive where parallel to the atom's spin.", "The dipolar part is summed over the spin density of the run without spin–orbit coupling. It leaves out each atom's field on itself, taking an atom to be all the points that lie nearest to it. With touching spheres as the atoms, it would be +0.007 meV per magnetic atom, in place of +0.009.", "In its projected form, r²SCAN sees the spin density only along the direction that is being tested, so a tilt of the spins away from that direction has no exchange field. Symmetry lets the spins cant when they lie along some of these directions. The projected form leaves out the energy of that canting, which can exceed the whole anisotropy, and reverse its sign.", "The finest k-mesh has 1,568 points. The directions' energies are summed on it by tetrahedra, which have no smearing but converge more slowly with the k-mesh. The density, the spin and orbital moments and the elements' shares have a Gaussian smearing of 0.1 eV. The PAW data and the cutoff, of 561 eV, are the defaults of the DFT code.", "The remaining notes are on the crystal's structure and ground state.", "The crystal's relaxation began in space group Pmmn with 8 atoms in the primitive cell, and ended within 0.03 Å of the higher symmetry of space group Immm."]}, "run_times": {"this_property": ["r²SCAN single point (16 atoms, 196 k-points, spin-polarised): 25 s on 8 vCPUs (Intel Xeon).", "NumPy and SciPy, dipolar sum over the spin density: 4 s on 8 vCPUs (Intel Xeon).", "r²SCAN single point with force-theorem magnetic anisotropy, continued from the converged state (16 atoms, 196 k-points, 1,568-point k-mesh for the non-self-consistent bands, spin-polarised): 9.7 min on 8 vCPUs (Intel Xeon).", "Together these used 81 vCPU-minutes."]}}